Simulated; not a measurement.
{"formula": "Mn2AuS4", "space_group": "Fd-3m", "property": "electric field gradients and quadrupole couplings", "method": {"name": "r²SCAN", "program": "dft", "known_error": "In our tests on 74 crystals, none a known magnet or with a U, 83 quadrupole couplings lay typically 10% from the measured ones, but small ones can be far off, and in four salts with nearly degenerate d orbitals Fe's Mössbauer splittings were mostly 1.6 to 3 times too large."}, "notes": ["The gradients are for atoms at rest. Vzz is the tensor's principal value of largest size. A coupling is the size of eQVzz/h, for the isotope's tabulated quadrupole moment Q (Stone, IAEA, INDC(NDS)-0833, 2021).", "Spin–orbit coupling is left out, which can move the gradients at and beside Au. In our tests it moved some heavy elements' by next to nothing, and Bi's in Bi₂Se₃ by over half.", "The gradients are those of the magnetic state, whose order, uneven filling of the orbitals or slight distortion can give a site a gradient or an asymmetry that the structure's symmetry forbids. Where it makes a site's atoms differ, the largest is given. An NQR line leaves out the hyperfine field of that order, which would split it.", "The remaining notes are on the crystal's structure and ground state.", "Without a U, r²SCAN can turn an insulating sulfide or selenide with moments into a metal, as r²SCAN did GaV₄S₈ in our tests, though most such metals had no gap in HSE06 either.", "r²SCAN can give a metal moments that are too large, or that the real one lacks, and can choose the wrong order."], "caution": "Some of these results are doubtful; see the notes after them.", "structure": {"origin_choice": 2, "cell": {"a": 10.167}, "sites": [["Mn", "16c", 0, 0, 0], ["Au", "8b", 0.375, 0.375, 0.375], ["S", "32e", 0.2375, 0.2375, 0.2375]], "relaxed_in": "r²SCAN", "starting_structure": "a calculated one from the Alexandria database"}, "values": {"sites": {"Mn": {"Vzz_1e21_V_per_m2": -0.98, "asymmetry": 0.0, "Vzz_axis": "along ⟨111⟩", "isotope": "55Mn", "quadrupole_coupling_size_MHz": 7.79, "highest_NQR_line_MHz": 2.34}, "Au": {"Vzz_1e21_V_per_m2": 0.0}, "S": {"Vzz_1e21_V_per_m2": 3.42, "asymmetry": 0.0, "isotope": "33S", "quadrupole_coupling_size_MHz": 5.73, "highest_NQR_line_MHz": 2.87}}}, "ground_state": {"method": "r²SCAN", "program": "dft", "energy_above_hull_meV_per_atom": 47, "magnetic_order": "ferromagnetic"}, "notes_on_the_results": {"notes": ["Among the atoms of Mn, Vzz lies along 4 different directions.", "By Löwdin's projections, Mn's d orbitals hold 5.34 electrons, and dxy + dx²−y² − (dxz + dyz)/2 − dz² is −0.02, with z along the axis of Vzz. These counts move charge from anions to cations, so they compare only between sites with like neighbours, and to about 0.03 electron. A positive imbalance makes Vzz more positive, but uneven p orbitals, which aren't counted, often outweigh it.", "At S, a coarser mesh of k-points may change the gradient by up to a quarter, or by 0.04 × 10²¹ V/m² where it is small."]}, "run_times": {"this_property": ["r²SCAN single point with electric field gradients (14 atoms, 9×9×9 k-mesh, spin-polarised): 23 s on 16 vCPUs (AMD EPYC).", "r²SCAN single point with electric field gradients (14 atoms, 7×7×7 k-mesh, spin-polarised): 48 s on 4 vCPUs (AMD EPYC).", "r²SCAN single point (14 atoms, 7×7×7 k-mesh, spin-polarised): 50 s on 4 vCPUs (AMD EPYC).", "Together these used 13 vCPU-minutes."]}}